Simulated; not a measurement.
{"formula": "Sn", "space_group": "Fd-3m", "property": "the elastic constants, and the bulk, shear and Young's moduli", "method": {"name": "small strains, starting from the crystal as relaxed in LAK", "program": "VASP 6.6.1", "run_in": "LAK", "as_run": ["VASP strained the relaxed crystal, in LAK."], "in_general": "The cell is strained slightly along each independent direction, its atoms are relaxed, and the elastic constants are read from the stresses, in the ground state's own method and magnetic order. The moduli are Hill's means for a dense polycrystal at 0 K. They say how a perfect crystal gives at first, and nothing of when it yields or breaks. Our DFT code, VASP or ABINIT gives the forces and stresses, and our own scripts fit the constants to them. Outside our DFT code they also relax the atoms, and they correct VASP's stress for its cutoff."}, "notes": ["VASP strained the relaxed crystal, in LAK."], "values": {"bulk_modulus_in_GPa": 36, "shear_modulus_in_GPa": 23, "Young's_modulus_in_GPa": 57}, "structure": {"origin_choice": 2, "cell": {"a": 6.738}, "sites": [["Sn", "8a", 0.125, 0.125, 0.125]], "relaxed_in": "LAK", "starting_structure": "a measured one from the Crystallography Open Database"}, "notes_on_the_results": {"notes": ["Elastic constants in GPa (atoms relaxed under strains of about 2%): C₁₁ = 57.8, C₁₂ = 24.8, C₄₄ = 29.1.", "A polycrystal, by Hill's mean: bulk modulus 35.8 GPa, shear modulus 23.2 GPa, Young's modulus 57.2 GPa, Poisson's ratio 0.23."]}, "run_times": {"this_calculation": ["The learned potential PET-OMat, finite-difference Hessian to precondition DFT's relaxation, 2 runs (2 atoms): 7 to 8 s each on 4 vCPUs (AMD EPYC).", "VASP, LAK relaxation in a fixed cell for the elastic constants, 2 runs (2 atoms, 17×17×17 k-mesh, 3 steps): 5.5 to 7.7 min each on 16 vCPUs (AMD EPYC).", "Together these used 3.5 vCPU-hours."]}}